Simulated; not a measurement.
{"formula": "SrNbO3", "space_group": "Pm-3m", "property": "pair of antisites", "of": {"defect": "Nb and Sr on each other's sites", "ends_as": "another defect, in which an exchanged atom lies far from the site that it was given", "charge": 0}, "method": {"name": "r²SCAN supercell, relaxed in a fixed cell", "program": "dft", "known_error": "It wasn't checked against measurement; in seven tests a larger cell changed it by up to 0.34 eV, and may change it by more where the two atoms aren't neighbours or leave their sites."}, "notes": ["Two nearby atoms of unlike elements, from among Nb and Sr, were exchanged in a supercell of 60 atoms that repeats every 9.9 Å, and all atoms were relaxed in the fixed cell.", "The remaining notes are on the crystal's structure and ground state.", "A measured crystal that otherwise matches it is reported with a distortion to a lower symmetry, which the calculated one lacks."], "caution": "Some of these results are doubtful; see the notes after them.", "structure": {"cell": {"a": 4.038}, "sites": [["Sr", "1a", 0, 0, 0], ["Nb", "1b", 0.5, 0.5, 0.5], ["O", "3c", 0, 0.5, 0.5]], "relaxed_in": "r²SCAN", "starting_structure": "a calculated one from the Materials Project"}, "values": {"energy_to_exchange_two_nearby_atoms_eV": 5.12}, "ground_state": {"method": "r²SCAN", "program": "dft", "energy_above_hull_meV_per_atom": 4, "magnetic_order": "none"}, "notes_on_the_results": {"notes": ["The pair is Nb–Sr (3.50 Å), whose exchange takes 5.12 eV.", "The exchanged Nb ends 1.1 Å from the site that it was given, so the energy is that of what the swap turns into, and not of a plain pair of antisites. The distances that shorten by 0.4 Å or more, to under 3.6 Å, are 1 Nb–Nb from 3.50 to 2.57 Å, 1 Nb–Sr from 3.50 to 3.01 Å, 3 Nb–O from 2.86 to 2.14 Å, 1 O–Sr from 2.86 to 2.42 Å, 2 Nb–Sr from 4.04 to 3.45 Å, 2 Nb–O from 2.86 to 2.24 Å and 12 more, which may include new bonds. Besides, 1 Nb and 3 O move by 0.8 to 1.1 Å.", "The exchanged atoms' moments: Nb +0.8 μB, against +0.0 on its own site. Each is counted in a sphere whose size follows the atom's shortest bond, so part of a change can come from that. It has a moment of 1.32 μB.", "The swap is set against the supercell relaxed without it, which lies 0.15 eV under the undistorted crystal. A learned potential (PET-OMat) finds the crystal itself ready to distort, as DFT does, so DFT started from the undistorted crystal. Other minima weren't looked for, and one may be lower."]}, "run_times": {"this_property": ["The learned potential PET-OMat, relaxations of a supercell with an antisite pair (60 atoms, 1 defect position): 45 s on 16 vCPUs (AMD EPYC).", "r²SCAN relaxation in a fixed cell, 3 runs (60 atoms, 3×3×3 k-mesh): from 48 s (5 steps) to 3.1 min (spin-polarised, 6 steps) on 16 vCPUs (AMD EPYC), summing to 5.9 min.", "r²SCAN single point, 3 runs (60 atoms): from 56 s (3×3×3 k-mesh, spin-polarised) to 5.2 min (192 k-points, spin-polarised) on 16 vCPUs (AMD EPYC), summing to 8.6 min.", "r²SCAN single point, 2 runs (5 atoms): 5 s (324 k-points) and 15 s (2,304 k-points) on 4 vCPUs (AMD EPYC).", "Together these used 4.1 vCPU-hours.", "Its runs, timed or not, include those on the perfect crystal."]}}